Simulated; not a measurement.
{"formula": "CsAs4F13", "space_group": "I-4", "property": "Seebeck coefficient against doping and temperature", "of": {"carriers": "electrons"}, "method": {"name": "Boltzmann equation at a constant relaxation time, on r²SCAN's bands with spin–orbit coupling", "program": "The DFT code and BoltzTraP2 26.3.1", "known_error": "In our only tests with gaps over 1 eV in r²SCAN, on three oxides and TiCoSb, whose gaps reach 2.2 eV, it fell short of all 14 measured coefficients, typically by a third."}, "notes": ["BoltzTraP2 interpolated the bands from 39 k-points that symmetry leaves distinct, and misses further points near the edges by about 1 meV.", "Each mass is that of one parabolic band with as many electrons and the same conductivity or Seebeck coefficient.", "The values without an axis are for grains of all orientations side by side.", "While one sign of carrier conducts, the coefficient depends on how the relaxation time changes with energy, and not on its length. The second set of values has scattering in proportion to the density of states, which in doped crystals missed measurements by more, nearly always falling short, and sometimes had the wrong sign.", "The highest power factor is sought among the dopings of 10¹⁷ to 10²¹ per cm³ that give the coefficient the carriers' own sign, and leave the Fermi level within 0.5 eV of the gap.", "Doping only moves the Fermi level in the static crystal's bands, which is crude at 10²¹ per cm³. Phonon drag and polarons are left out, and whether the crystal can be so doped or so heated isn't calculated.", "The remaining notes are on the crystal's structure and ground state.", "The gap of a halide in r²SCAN is typically 25 to 35% too narrow, by our tests."], "values": {"net_doping_per_cm3": [1e+18, 1e+19, 1e+20, 1e+21], "seebeck_coefficient_microvolt_per_K": {"300 K": [-649, -451, -254, -76], "600 K": [-706, -508, -310, -109], "900 K": [-731, -533, -334, -130]}, "seebeck_coefficient_with_scattering_by_density_of_states_microvolt_per_K": {"300 K": [-614, -416, -222, -46], "600 K": [-674, -476, -277, -77], "900 K": [-703, -504, -306, -102]}, "seebeck_coefficient_by_axis_microvolt_per_K": {"a": {"300 K": [-645, -447, -250, -72], "600 K": [-702, -504, -305, -105], "900 K": [-726, -528, -329, -125]}, "c": {"300 K": [-687, -488, -290, -100], "600 K": [-736, -538, -339, -133], "900 K": [-760, -561, -362, -160]}}, "conductivity_over_relaxation_time_1e18_per_ohm_m_s": {"300 K": [0.011, 0.11, 1.1, 9.6], "600 K": [0.0088, 0.088, 0.87, 7.3], "900 K": [0.0068, 0.068, 0.66, 5.5]}, "conductivity_over_relaxation_time_by_axis_1e18_per_ohm_m_s": {"a": {"300 K": [0.014, 0.14, 1.4, 12], "600 K": [0.012, 0.12, 1.1, 9.4], "900 K": [0.0087, 0.087, 0.85, 7.0]}, "c": {"300 K": [0.003, 0.03, 0.31, 3.9], "600 K": [0.0033, 0.033, 0.33, 3.2], "900 K": [0.0029, 0.029, 0.28, 2.6]}}, "fermi_level_above_the_conduction_band_bottom_eV": {"300 K": [-0.13, -0.08, -0.01, 0.1], "600 K": [-0.32, -0.2, -0.08, 0.07], "900 K": [-0.53, -0.35, -0.17, 0.04]}, "conductivity_mass_in_electron_masses": {"300 K": [2.7, 2.7, 2.7, 2.9], "600 K": [3.2, 3.2, 3.2, 3.8], "900 K": [4.2, 4.2, 4.2, 5.1]}, "seebeck_mass_in_electron_masses": {"300 K": [3.3, 3.3, 3.3, 2.6], "600 K": [2.6, 2.6, 2.6, 2.0], "900 K": [2.1, 2.1, 2.1, 1.7]}, "highest_power_factor_over_relaxation_time_1e10_W_per_m_K2_s": {"300 K": 8.5, "600 K": 12, "900 K": 11}, "doping_at_that_power_factor_per_cm3": {"300 K": 3e+20, "600 K": 4e+20, "900 K": 5e+20}, "seebeck_coefficient_at_that_power_factor_microvolt_per_K": {"300 K": -161, "600 K": -187, "900 K": -196}, "gap_of_these_bands_eV": 5.83}, "structure": {"cell": {"a": 9.503, "c": 6.759}, "sites": [["Cs", "2a", 0, 0, 0], ["As", "8g", 0.0137, 0.3055, 0.4844], ["F", "2c", 0, 0.5, 0.25], ["F", "8g", 0.0764, 0.1658, 0.6367], ["F", "8g", 0.0835, 0.6463, 0.9237], ["F", "8g", 0.1141, 0.2409, 0.2885]], "relaxed_in": "r²SCAN", "starting_structure": "a measured one from the Crystallography Open Database"}, "ground_state": {"method": "r²SCAN", "program": "dft", "energy_above_hull_meV_per_atom": 0, "magnetic_order": "none"}, "notes_on_the_results": {"notes": ["The bands have a gap of 5.83 eV, against a gap of 5.84 eV without spin–orbit coupling.", "Within 0.3 eV of their bottom, the conduction bands have minima at the zone-boundary point k = (1, 0, 0) (one valley). Here k is in the reciprocal axes of the conventional cell. Valleys with a barrier of under 15 meV between them count as one."]}, "run_times": {"this_property": ["r²SCAN+SOC single point with band energies, 2 runs (18 atoms, 32 k-points): 27 s (bands at 28 k-points) and 37 s (bands at 51 k-points) on 16 vCPUs (AMD EPYC).", "BoltzTraP2, band interpolation and Boltzmann transport (18 atoms, 18 bands, 39 irreducible k-points): 4 s on 4 vCPUs (Intel Xeon).", "BoltzTraP2, band interpolation and search for valleys (18 atoms, 18 bands, 39 irreducible k-points): 2 s on 4 vCPUs (Intel Xeon).", "Together these used 17 vCPU-minutes."]}}